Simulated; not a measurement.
{"formula": "Sc2Ni2Bi", "space_group": "P4/mbm", "property": "orbital make-up of the electronic states", "method": {"name": "r²SCAN, with Löwdin's projections of the states", "program": "our DFT code", "known_error": "In our tests on 61 crystals, our DFT code and VASP agreed within 0.05 eV on a centre and 1 point on a share nine times in ten, but another choice of orbitals often changes a share by 10 to 60% of itself, and typically moves a centre by 0.1 eV, or by 0.3 for an early metal's d and 0.7 for a metal's p."}, "notes": ["Our DFT code projects the states on free atoms' orbitals, made orthogonal by Löwdin's method, and our own script averages over energy, so counts and shares are approximate.", "A shell's centre is the mean energy of the middle 80% of its filled states, over all its element's atoms, and its marks are the means around their 10% and 90% points. Its count includes its share of the bonds, so a formally empty shell has one too.", "Energies are from the Fermi level, and states are counted down to −12 eV, or −17 for Sc 3d, Bi 6s and Bi 6p. A shell may have gaps between its marks, so its centre is a mean and needn't be a level. Weight in a distant band can pull a mark far out, and the centre too.", "Densities of states are of both spins, and are converged to about 5%, except beside narrow peaks and in dips. Those at the Fermi level are averaged over about 0.1 eV, so beside a steep edge they take in its tail.", "The rest of the states lies in shells that aren't named, such as most elements' outer s, or in no orbital, as between the atoms. Most metals' empty p shells aren't projected on, so their neighbours' counts and shares take in part of that weight.", "The d shell of Sc is wide enough to take in part of the neighbours' states, so its weight in the filled states and at the Fermi level can be too high.", "These states are calculated without spin–orbit coupling, which would split Bi 6p."], "values": {"filled_shells": {"Sc 3d": {"electrons_per_atom": 2.0, "centre_eV": -2.11, "lower_mark_eV": -4.6, "upper_mark_eV": -0.3}, "Ni 3d": {"electrons_per_atom": 8.9, "centre_eV": -1.85, "lower_mark_eV": -2.8, "upper_mark_eV": -1.0}, "Bi 6s": {"electrons_per_atom": 1.7, "centre_eV": -11.76, "lower_mark_eV": -12.7, "upper_mark_eV": -7.2}, "Bi 6p": {"electrons_per_atom": 3.7, "centre_eV": -3.78, "lower_mark_eV": -5.6, "upper_mark_eV": -1.0}}, "states_at_the_fermi_level_per_eV_per_atom": 0.66, "mean_states_per_eV_per_atom_in_ranges_from_the_fermi_level": {"−1.5 to 0 eV": 1.26, "−0.3 to 0 eV": 0.63, "0 to 0.3 eV": 0.55, "0 to 1.5 eV": 0.59}, "shares_at_the_fermi_level_percent": {"Sc 3d": 44, "Ni 3d": 24, "Bi 6p": 9, "Bi 6s": 1, "the rest": 22}, "states_at_the_fermi_level_per_eV_per_atom_of_its_element": {"Sc 3d": 0.73, "Ni 3d": 0.39, "Bi 6s": 0.041, "Bi 6p": 0.3}}, "structure": {"cell": {"a": 7.229, "c": 3.367}, "sites": [["Sc", "4g", 0.1628, 0.6628, 0], ["Ni", "4h", 0.3782, 0.8782, 0.5], ["Bi", "2b", 0, 0, 0.5]], "relaxed_in": "r²SCAN", "starting_structure": "a calculated one from the Alexandria database"}, "ground_state": {"method": "r²SCAN", "program": "our DFT code", "energy_above_hull_meV_per_atom": 145, "magnetic_order": "none"}, "notes_on_the_results": {"notes": ["Within 1.5 eV of the Fermi level the density of states, per eV and atom and averaged over about 0.1 eV, is highest (3.09) at −1.40 eV. It stays above half of that from −1.63 to −1.12 eV, which reaches beyond those 1.5 eV. Within 1.5 eV of the Fermi level it is lowest (0.34) at +0.45 eV."]}, "run_times": {"this_property": ["Our DFT code, r²SCAN single point with density of states (10 atoms, 275 k-points, 1,620-point k-mesh for the density of states): 11 s on 16 vCPUs (AMD EPYC)."]}}